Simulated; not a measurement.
{"formula": "SrNi4P6", "space_group": "C2/c", "property": "relaxed structure and formation energy", "method": {"name": "r²SCAN", "program": "dft", "known_error": "On compounds other than oxides and halides in our tests, it missed measured formation enthalpies by 0.06 eV per atom and volumes by 1.6% on average. Its competing phases and elements may have used any of our builds. Put on one zero, their energies agreed within 0.13 meV per atom in nine of ten, but about one magnetic run in fifty ended in another state."}, "notes": ["A learned potential took the relaxation's first steps, and DFT finished it. No distortion of lower symmetry was looked for, except any that an order of spins or orbitals brings, so the crystal may be unstable against one.", "The hull is built from a list of measured and predicted phases of these elements, in the same method. Most of those were relaxed by a learned potential and then loosely by DFT, which in a few left the potential's cell as it was.", "In our tests the cohesive energies of 22 transition metals missed by 0.4 eV per atom on average, and a compound carries its elements' errors in proportion.", "A label such as Ni1 counts that element's sites, in the structure's order.", "The formation energy is relative to fcc Sr (ferromagnetic in r²SCAN, unlike the real metal; the moments lower that metal by about 8 meV per Sr atom), ferromagnetic fcc Ni and black P (measured enthalpies usually start from red P or else from white P, which lies higher).", "Our list of phases has no other structure of this formula, so none was compared."], "caution": "Some of these results are doubtful; see the notes after them.", "values": {"formation_energy_eV_per_atom": -0.569, "energy_above_hull_meV_per_atom": 82, "cohesive_energy_eV_per_atom": 4.27, "band_gap_eV": 0.31, "gap_is_direct": false, "least_direct_gap_eV": 0.42, "density_g_per_cm3": 5.19, "volume_Å3_per_atom": 14.77, "magnetic_order": "none", "dimensions_of_bonding": 3, "is_polar": false, "nearest_neighbours_Å": {"Ni–P": 2.18, "P–P": 2.2, "Sr–Ni": 2.7}, "neighbours": {"Sr": "6 Ni (2 at 2.70, 2 at 2.92 and 2 at 2.99 Å) and 6 P (2 at 3.13, 2 at 3.22 and 2 at 3.37 Å) [4 more P at 3.49 to 3.57 Å]", "Ni1": "4 P (2 at 2.18 and 2 at 2.26 Å) and 2 Sr at 2.92 Å [NiP₄ square]", "Ni2": "6 P (2 at 2.27, 2 at 2.28 and 2 at 2.30 Å) [NiP₆ octahedron, angles 81 to 99°]", "Ni3": "4 P at 2.22 to 2.31 Å and 2 Sr at 2.70 and 2.99 Å [NiP₄, with angles of 88 to 176°]", "P1": "1 P at 2.25 Å, 3 Ni (1 at 2.28, 1 at 2.29 and 1 at 2.31 Å) and 2 Sr at 3.13 and 3.22 Å", "P2": "3 Ni (1 at 2.18, 1 at 2.25 and 1 at 2.27 Å) and 1 P at 2.20 Å", "P3": "3 Ni (1 at 2.22, 1 at 2.26 and 1 at 2.30 Å), 1 P at 2.23 Å and 1 Sr at 3.37 Å"}, "shortest_distances_of_other_pairs_Å": {"Ni–Ni": 3.15}, "lowest_mixture_of_other_formulas": [{"formula": "SrNi2P4", "space_group": "Fddd", "share_of_atoms": 0.538, "formation_energy_eV_per_atom": -0.732, "structure_is_from": "the Materials Project"}, {"formula": "NiP2", "space_group": "Pnnm", "share_of_atoms": 0.252, "formation_energy_eV_per_atom": -0.436, "structure_is_by_analogy": true}, {"formula": "SrNi9P5", "space_group": "P6_3/mmc", "share_of_atoms": 0.21, "formation_energy_eV_per_atom": -0.701, "structure_is_from": "the Materials Project"}], "energy_above_that_mixture_meV_per_atom": 82}, "structure": {"cell": {"a": 7.948, "b": 7.583, "c": 10.786, "beta": 90.76}, "sites": [["Sr", "4e", 0, 0.147, 0.25], ["Ni", "4a", 0, 0, 0], ["Ni", "4b", 0, 0.5, 0], ["Ni", "8f", 0.1979, 0.1891, 0.7509], ["P", "8f", 0.117, 0.4672, 0.6923], ["P", "8f", 0.1292, 0.2431, 0.9491], ["P", "8f", 0.2482, 0.125, 0.5544]], "relaxed_in": "r²SCAN", "before_relaxation": {"source": "a guess, made by putting other elements into another crystal's structure, and relaxing or resizing it with learned potentials", "space_group": "C2/c", "cell": {"a": 7.935, "b": 7.635, "c": 10.801, "beta": 90.53}, "sites": [["Sr", "4e", 0, 0.1503, 0.25], ["Ni", "4a", 0, 0, 0], ["Ni", "4b", 0, 0.5, 0], ["Ni", "8f", 0.1956, 0.1858, 0.7513], ["P", "8f", 0.1173, 0.463, 0.6928], ["P", "8f", 0.129, 0.2433, 0.9499], ["P", "8f", 0.2471, 0.1247, 0.5532]]}}, "notes_on_the_results": {"notes": ["With a gap as narrow as this crystal's, r²SCAN can put the wrong valley lowest, as it does in Ge.", "Through its 6 P, Sr shares faces with 2 Ni, edges with 2 Ni, and corners with 4 Sr (Sr–P–Sr 120°) and 8 Ni. Through its 4 P, Ni1 shares corners with 2 Sr and 8 Ni (Ni–P–Ni 100 to 121°). Through its 6 P, Ni2 shares edges with 2 Sr, and corners with 2 Sr and 12 Ni (Ni–P–Ni 114 to 121°). Through its 4 P, Ni3 shares a face with 1 Sr, and corners with 2 Sr and 8 Ni (Ni–P–Ni 100 to 120°).", "The NiP₂ in the mixture lies 20 meV per atom below a measured form, which is in space group C2/c (COD 1526196).", "The relaxed crystal is itself among the listed phases, one built by analogy with a form of SrPt₄P₆.", "No moments survive from a start with parallel spins.", "The band gap is indirect, from the zone-boundary point k = (1, 0, 0) to a point near k = (0.49, 0, −0.1). The least direct gap lies at a point near k = (0.53, 0, −0.12). Here k is in the reciprocal axes of the conventional cell.", "In r²SCAN, a gap as narrow as this crystal's is often half the real one, or less."]}, "run_times": {"relaxation_and_ground_state": ["The learned potential PET-OMat, first guess at the structure, which DFT may not use (22 atoms): 8 s on 4 vCPUs (Intel Xeon).", "r²SCAN single point (22 atoms, 30 k-points, spin-polarised): 26 s on 4 vCPUs (AMD EPYC).", "r²SCAN single point (22 atoms, 128 k-points): 6 s on 16 vCPUs (AMD EPYC).", "r²SCAN relaxation (22 atoms, 64 k-points, 6 steps): 20 s on 16 vCPUs (Intel Xeon).", "r²SCAN single point with band energies, 4 runs (22 atoms, 64 k-points): from 14 s (bands at 11 k-points) to 36 s (bands at 133 k-points) on 16 vCPUs (Intel Xeon), summing to 89 s.", "Together these used 33 vCPU-minutes."]}}